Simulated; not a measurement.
{"formula": "RbLiCdCl4", "space_group": "P2_1/m", "property": "relaxed structure and formation energy", "method": {"name": "r²SCAN+rVV10", "program": "dft"}, "notes": ["The hull is built from a list of measured and predicted phases of these elements, in the same method. Most of those were relaxed by a learned potential and then loosely by DFT, which in a few left the potential's cell as it was.", "A label such as Cl1 counts that element's sites, in the structure's order.", "The formation energy is relative to bcc Rb, bcc Li, hcp Cd and Cl₂ molecules.", "Our list of phases has no other structure of this formula, so none was compared.", "The gap of a halide in r²SCAN+rVV10 is typically 25 to 35% too narrow, by our tests."], "caution": "Some of these results are doubtful; see the notes after them.", "values": {"formation_energy_eV_per_atom": -1.847, "energy_above_hull_meV_per_atom": 67, "cohesive_energy_eV_per_atom": 3.14, "band_gap_eV": 4.18, "gap_is_direct": true, "least_direct_gap_eV": 4.18, "density_g_per_cm3": 3.29, "volume_Å3_per_atom": 24.98, "magnetic_order": "none", "dimensions_of_bonding": 3, "is_polar": false, "nearest_neighbours_Å": {"Li–Cl": 2.26, "Cd–Cl": 2.49, "Rb–Cl": 3.13}, "neighbours": {"Rb": "9 Cl at 3.13 to 3.61 Å and 1 Li at 3.45 Å", "Li": "4 Cl (1 at 2.26, 1 at 2.28 and 2 at 2.36 Å) [LiCl₄ tetrahedron, angles 93 to 118°]", "Cd": "6 Cl at 2.49 to 2.83 Å [CdCl₆ trigonal prism]", "Cl1": "1 Li at 2.26 Å, 1 Cd at 2.49 Å and 1 Rb at 3.13 Å", "Cl2": "1 Li at 2.28 Å, 1 Cd at 2.83 Å and 4 Rb (1 at 3.50, 2 at 3.52 and 1 at 3.61 Å)", "Cl3": "1 Li at 2.36 Å, 2 Cd at 2.60 and 2.82 Å and 2 Rb at 3.42 Å"}, "shortest_distances_of_other_pairs_Å": {"Li–Cd": 3.28}, "lowest_mixture_of_other_formulas": [{"formula": "RbCdCl3", "space_group": "Pnma", "share_of_atoms": 0.714, "formation_energy_eV_per_atom": -1.829, "structure_is_from": "the Materials Project"}, {"formula": "LiCl", "space_group": "Fm-3m", "share_of_atoms": 0.286, "formation_energy_eV_per_atom": -2.126, "structure_is_from": "the Materials Project"}], "energy_above_that_mixture_meV_per_atom": 67}, "structure": {"cell": {"a": 6.268, "b": 6.814, "c": 8.3, "beta": 99.32}, "sites": [["Rb", "2e", 0.2085, 0.25, 0.0628], ["Li", "2e", 0.3568, 0.25, 0.6798], ["Cd", "2e", 0.8286, 0.25, 0.5568], ["Cl", "2e", 0.4425, 0.25, 0.4258], ["Cl", "2e", 0.6744, 0.25, 0.8585], ["Cl", "4f", 0.1046, -0.0024, 0.7031]], "relaxed_in": "r²SCAN+rVV10", "before_relaxation": {"source": "a calculated one from the Alexandria database", "space_group": "P2_1/m", "cell": {"a": 6.466, "b": 7.383, "c": 8.741, "beta": 100.86}, "sites": [["Rb", "2e", 0.2227, 0.25, 0.0813], ["Li", "2e", 0.3198, 0.25, 0.6768], ["Cd", "2e", 0.8097, 0.25, 0.6329], ["Cl", "2e", 0.4714, 0.25, 0.4488], ["Cl", "2e", 0.6283, 0.25, 0.8765], ["Cl", "4f", 0.0833, 0.0093, 0.7181]]}}, "notes_on_the_results": {"notes": ["DFT reaches this structure both by itself and after a learned potential has taken the relaxation's first steps. No distortion of lower symmetry was looked for, except any that an order of spins or orbitals brings, so the crystal may be unstable against one.", "The crystal's relaxation moved far from the starting structure.", "Through its 4 Cl, Li shares edges with 2 Cd, and corners with 2 Cd. Through its 6 Cl, Cd shares edges with 2 Li and 2 Cd, and corners with 2 Li. That count leaves out Rb.", "No moments survive from a start with parallel spins.", "The band gap is direct, at Γ."], "on_the_method": {"known_error": "On compounds with a large volume per atom in our tests, it missed measured formation enthalpies by 0.06 eV per atom and volumes by 1.7% on average. Its competing phases and elements may have used any of our builds. Put on one zero, their energies agreed within 0.13 meV per atom in nine of ten, but about one magnetic run in fifty ended in another state."}}, "run_times": {"relaxation_and_ground_state": ["The learned potential PET-MAD, first guess at the structure, which DFT may not use (14 atoms): 13 s on 4 vCPUs (AMD EPYC).", "r²SCAN+rVV10 single point, 2 runs (14 atoms, spin-polarised): 13 s (24 k-points) and 26 s (30 k-points) on 4 vCPUs.", "r²SCAN+rVV10 single point (14 atoms, 120 k-points): 8 s on 16 vCPUs (Intel Xeon).", "r²SCAN+rVV10 relaxation, 3 runs (14 atoms): from 8 s (18 k-points, 8 steps) to 34 s (30 k-points, 6 steps) on 16 vCPUs (Intel Xeon), summing to 51 s.", "r²SCAN+rVV10 single point with band energies (14 atoms, 30 k-points, bands at 73 k-points): 9 s on 16 vCPUs (Intel Xeon).", "r²SCAN+rVV10 single point with band energies (14 atoms, 30 k-points, bands at 5 k-points): 16 s on 4 vCPUs (Intel Xeon).", "Together these used 23 vCPU-minutes."]}}